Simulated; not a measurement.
{"formula": "MgTa2S4", "space_group": "Imm2", "property": "effective masses", "method": {"name": "r²SCAN without spin–orbit coupling or phonons, as the bare bands' conductivity masses, averaged over each edge's carriers at 300 K", "program": "The DFT code and BoltzTraP2 26.3.1", "known_error": "In our tests against HSE06 with spin–orbit coupling, r²SCAN's mean masses were 8% off for the electrons of 12 semiconductors and 13% off for the holes of nine, which were mostly too light."}, "notes": ["A carrier's mass is the harmonic mean over directions.", "The distance to the next band is the least at one k-point, among the states within 0.1 eV of the edge.", "Spin–orbit coupling on its heavy atoms can change the masses markedly.", "Coordinates of k are in the reciprocal axes of the conventional cell.", "The remaining notes are on the crystal's structure and ground state.", "The crystal lies 50 meV per atom above another structure of this formula, one from our own calculations in space group Pnnm."], "caution": "The crystal's structure or ground state is in some doubt; see the notes after the results.", "values": {"electron_mass_mₑ": 0.49, "electron_masses_by_direction_mₑ": {"along b": 0.36, "along c": 0.57, "along a": 0.62}, "electron_density_of_states_mass_mₑ": 1.4, "effective_density_of_conduction_states_at_300_K_per_cm3": 4.4e+19, "conduction_bottom_at": "near k = (0.15, 0, 0.46)", "distance_to_the_next_conduction_band_eV": 0.82, "hole_mass_mₑ": 0.57, "hole_masses_by_direction_mₑ": {"along b": 0.37, "along a": 0.71, "along c": 0.84}, "hole_density_of_states_mass_mₑ": 0.6, "effective_density_of_valence_states_at_300_K_per_cm3": 1.2e+19, "valence_top_at": "zone-boundary point k = (0, 1, 0)", "distance_to_the_next_valence_band_eV": 1.7}, "structure": {"cell": {"a": 3.345, "b": 13.377, "c": 5.734}, "sites": [["Mg", "2a", 0, 0, 0], ["Ta", "4d", 0, 0.2522, 0.0098], ["S", "4d", 0, 0.1326, 0.677], ["S", "4d", 0, 0.3687, 0.674]], "relaxed_in": "r²SCAN", "starting_structure": "a calculated one, made by putting other elements into a structure from the Materials Project or the Crystallography Open Database and relaxing it with the learned potential PET-OMat"}, "ground_state": {"method": "r²SCAN", "program": "dft", "energy_above_hull_meV_per_atom": 50, "magnetic_order": "none"}, "notes_on_the_results": {"notes": ["The remaining notes are on the crystal's structure and ground state.", "In r²SCAN, a gap as narrow as this crystal's is often half the real one, or less."]}, "run_times": {"this_property": ["r²SCAN single point with band energies, 3 runs (7 atoms, 200 k-points): from 7 s (bands at 1 k-point) to 19 s (bands at 77 k-points) on 4 vCPUs (AMD EPYC), summing to 42 s.", "r²SCAN single point with band energies, 4 runs (7 atoms, 200 k-points): from 9 s (bands at 278 k-points) to 14 s (bands at 320 k-points) on 16 vCPUs (AMD EPYC), summing to 45 s.", "BoltzTraP2, band interpolation and Boltzmann transport (7 atoms, 2 bands, 690 irreducible k-points): 48 s on 4 vCPUs (AMD EPYC).", "Together these used 18 vCPU-minutes."]}}